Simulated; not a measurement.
{"formula": "RbLiHfS3", "space_group": "Cmcm", "property": "point defect", "of": {"defect": "Li on Hf's site"}, "method": {"name": "r²SCAN supercell at one k-point, searched from several starting structures in PBEsol, corrected for its size, and set against HSE06's band edges", "program": "VASP 6.6.1, with our DFT code for the band edges and the permittivity, and pydefect 0.10.1 for the correction"}, "notes": ["Charges from +1 to −3 were calculated, in a supercell of 60 atoms whose images lie 10.0 Å apart. There, at one mean-value k-point, away from Γ, VASP relaxed 15 defect structures with PBEsol, and then, with r²SCAN, the best at each charge that the defect held. A relaxation stops, often at its first step in the second functional, once it is predicted to gain under 4 meV more in the first or 8 meV in the second, and that gain is counted. One that runs out of steps may have up to 50 meV left. The size correction (after Kumagai and Oba) uses a static permittivity of 7 to 42 by axis.", "This Li has no valence electron left to give once the defect's charge is −3, so at −1 the further holes are on the host's atoms. Only the nearest neighbours are listed, so longer bonds may be left out. HSE06 often makes so wide a gap too narrow, by a few tenths of an eV or, in the widest, by over 2 eV, so levels may lie further from one edge or both than is given, and one just inside the true gap may be missed. The edges' error also passes into the formation energies of charged states, and of those with a shallow or localised carrier.", "The remaining notes are on the crystal's structure and ground state.", "The gap in r²SCAN is typically 20 to 30% too narrow, by our tests."], "caution": "Some of these results are doubtful; see the notes after them.", "values": {"host_band_gap_eV": 2.51, "stable_charges": [0, -1, -3], "further_charges_may_be_stable": true, "transition_levels": [{"charges": "0/-1", "above_valence_band_eV": null, "below_conduction_band_eV": null}, {"charges": "-1/-3", "above_valence_band_eV": 1.04, "below_conduction_band_eV": 1.47}], "formation_energy_with_fermi_level_at_valence_band_top_eV": {"0": null, "-1": 2.87, "-3": 4.95}, "formation_energy_with_fermi_level_in_mid_gap_eV": 1.18, "growth_for_these_energies": {"favours_the_defect": "most", "chemical_potentials_from_elements_at_0_K_eV": {"Li": -2.18, "Hf": -5.57}, "in_equilibrium_with": ["the phases into which the crystal would decompose, in its place", "solid Li₂HfS₃ from Alexandria", "solid Rb₂HfS₃ from Alexandria", "solid Li₂S from the Materials Project", "solid Rb₂HfS₄ from the Materials Project"]}, "opposite_growth": {"chemical_potentials_from_elements_at_0_K_eV": {"Li": -1.04, "Hf": -1.01}, "in_equilibrium_with": ["the phases into which the crystal would decompose, in its place", "solid Li₂HfS₃ from Alexandria", "solid Rb₂HfS₃ from Alexandria", "solid Li₂S from the Materials Project", "solid RbHf₂S₄ (structure by analogy)"], "adds_to_formation_energy_eV": 3.42}}, "structure": {"cell": {"a": 3.789, "b": 14.504, "c": 9.967}, "sites": [["Rb", "4c", 0, 0.2624, 0.25], ["Li", "4c", 0, 0.5432, 0.25], ["Hf", "4a", 0, 0, 0], ["S", "4c", 0, 0.9517, 0.25], ["S", "8f", 0, 0.3837, 0.5433]], "relaxed_in": "r²SCAN", "starting_structure": "a calculated one, made by putting other elements into a structure from the Materials Project or the Crystallography Open Database and relaxing it with the learned potential PET-OMat"}, "ground_state": {"method": "r²SCAN", "program": "our DFT code", "energy_above_hull_meV_per_atom": 6, "magnetic_order": "none"}, "notes_on_the_results": {"notes": ["Aligned by the mean electrostatic potential, HSE06's valence-band top lies 0.34 eV below r²SCAN's, and its conduction-band bottom 0.21 eV above r²SCAN's, whose gap is 1.96 eV with the supercell's settings. These values leave out spin–orbit coupling, which narrows the ground state's gap by 0.02 eV. Unless it is said below, a deep level stays put while those edges move, so its depth changes by that edge's shift.", "The level (0/−1) isn't settled: at a charge of 0, its hole might trap itself in so polar a crystal, and no distortion that would trap it was calculated. The level (−1/−3) takes more than one electron at once, but there the charge −2 lies 0.01 eV higher with its hole self-trapped (and its self-interaction taken out), so near that a negative U isn't shown. It isn't known whether the defect can turn positive.", "At a charge of −3, it has 6 S at 2.72 to 2.82 Å and 4 Li at 3.09 to 3.13 Å, where Hf had 6 S at 2.58 Å and 4 Li at 3.19 Å. At a charge of −1, it has 6 S at 2.44 to 2.81 Å and 2 Li at 2.86 Å, where Hf had 6 S at 2.58 Å, and lies 0.5 Å off the site, and two S have formed a bond of 2.12 Å.", "These energies put the crystal 6 meV per atom above its competing phases of other formulas, which is within the functional's error, so it is taken as level with them, which narrows the chemical potentials' range or fixes them.", "The following capture's numbers are only for information, and aren't settled, since one of its two states is never stable. At a charge of −2 the defect can capture an electron from the conduction-band bottom, which frees 1.48 eV. The atoms then move, by 4.0 amu^½ Å in mass-weighted distance, and give 0.84 eV to phonons, so the emission peaks at 0.64 eV. Of that relaxation, 0.23 eV is the correction for the cell's size, mostly for the ions' polarisation beyond it. The motion and its forces are only those within the cell. By the forces that set off that motion, the phonons' mean energy is 27 meV, and so the Huang–Rhys factor is 31. That makes the band 0.36 eV wide at half its height in the cold, and 0.51 eV at 300 K. The two states' parabolas cross 0.12 eV up, which is the classical barrier to capture without light. Any error in HSE06's gap passes into these energies. This capture is at the level (−2/−3), 1.03 eV above the valence-band top and 1.48 eV below the conduction-band bottom. That isn't among the levels above, since the state at a charge of −2 misses being stable by 0.01 eV where it comes nearest. In that state the hole traps itself. It is shared by two S, which close from 3.64 to 3.24 Å and hold 46% and 40% of its orbital.", "These further numbers aren't settled. A state at a charge of 0 isn't counted, since this method can't put a further, loosely held hole on the same footing as the trapped first one. If it is counted, then by r²SCAN's own states, at +1, 0, −1 and −3, without the trapped one, (0/−1) lies 0.14 eV above the valence-band top. A carrier in a wide orbital is counted from its band edge there, and moves with it from r²SCAN to HSE06. The energy of so spread a hole depends on the cell. At its one k-point, the perfect crystal's highest filled level lies 0.13 eV below the valence-band top.", "These numbers aren't settled, and are only for information. With the Fermi level at the valence-band top, the formation energy came out at 2.85 eV or less at a charge of 0. A bound isn't a run's energy, but that of the next charge with a weakly bound carrier added.", "With the Fermi level at the valence-band top, the formation energy is 3.92 eV at a charge of −2. By these runs that charge is never stable.", "With the Fermi level less than 0.86 eV below the conduction-band bottom its energy is below zero, so it would form until it had pushed the Fermi level back.", "Another form of this crystal is 2 meV per atom lower, so this one may be unstable to a distortion that this supercell can't hold."], "on_the_method": {"known_error": "This sort of defect wasn't checked systematically, but donors' levels deeper than 0.1 eV were 0.4 eV from measured ones on average, and anion vacancies' 0.6 eV; formation energies were 0.5 eV off for Schottky and Frenkel pairs, nearly all in halides, and a like calculation of neutral oxygen vacancies was 0.8 eV off."}}, "run_times": {"this_property": ["Our DFT code, r²SCAN single point (12 atoms, 48 k-points): 9 s on 4 vCPUs (AMD EPYC).", "Our DFT code, HSE06 single point with band energies (12 atoms, 48 k-points, bands at 3 k-points): 77 s on 16 vCPUs (AMD EPYC).", "Our DFT code, r²SCAN single point with band energies (12 atoms, 80 k-points, bands at 4 k-points): 11 s on 4 vCPUs (AMD EPYC).", "Our DFT code, r²SCAN DFPT Γ-point phonons, permittivity and Born charges with their ground state (12 atoms, 81 k-points, 375-point k-mesh for the density and further k-points of its own for the field's response): 87 s on 16 vCPUs (AMD EPYC).", "pydefect, finite-size charge corrections, 23 runs: 2 to 5 s each on 4 vCPUs (Intel Xeon), summing to 59 s.", "Its runs, timed or not, include those on the perfect crystal, and any on an element, but not those behind its hull of competing phases."]}}